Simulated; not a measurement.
{"formula": "ZnSeO3", "space_group": "Pbca", "property": "spin–orbit splittings at the band edges", "method": {"name": "r²SCAN with spin–orbit coupling", "program": "dft", "known_error": "In our tests on 11 semiconductors with no atom heavier than tellurium, r²SCAN's split-off energies were typically 5% under the measured ones (in Carrier and Wei, arXiv:cond-mat/0403409), while its gaps are usually too narrow, and its spin splittings have had only one test against measurement (Sakano et al., arXiv:1205.3005)."}, "notes": ["The bands, and so the gap, were made self-consistent with spin–orbit coupling, with no atom moved.", "The crystal has an inversion, which with time reversal keeps every level twofold, so no band's spins are split.", "Coordinates of k are in the reciprocal axes of the conventional cell.", "The remaining notes are on the crystal's structure and ground state.", "The gap in r²SCAN is typically 20 to 30% too narrow, by our tests."], "caution": "The crystal's structure or ground state is in some doubt; see the notes after the results.", "values": {"r²SCAN_gap_without_the_coupling_eV": 4.68, "r²SCAN_gap_with_the_coupling_eV": 4.67, "valence_top_at": "near k = (0.19, 0, 0.33)", "conduction_bottom_at": "near k = (0, 0, 0.25)", "valence_spin_splitting_meV": 0, "valence_spin_splitting_coefficient_α_eV_Å": 0, "conduction_spin_splitting_meV": 0, "conduction_spin_splitting_coefficient_α_eV_Å": 0}, "structure": {"cell": {"a": 6.222, "b": 11.983, "c": 7.246}, "sites": [["Zn", "8c", 0.1344, 0.0953, 0.1083], ["Se", "8c", 0.1098, 0.1425, 0.5439], ["O", "8c", 0.0185, 0.5933, 0.153], ["O", "8c", 0.1585, 0.5654, 0.5292], ["O", "8c", 0.1996, 0.233, 0.9666]], "relaxed_in": "r²SCAN", "starting_structure": "a measured one from the Crystallography Open Database"}, "ground_state": {"method": "r²SCAN", "program": "dft", "energy_above_hull_meV_per_atom": 0, "magnetic_order": "none"}, "notes_on_the_results": {"notes": ["Without the coupling, neither edge is a threefold level that lies clear of the other bands, so no split-off energy is given.", "The remaining notes are on the crystal's structure and ground state.", "Only estimates put some other structures of this formula higher, so one may still be lower. They rest partly on a stored DFT result in the DFT code's r²SCAN+rVV10, shifted by a fit to the scale of the DFT code's r²SCAN, and partly on a structure that a learned potential relaxed, and DFT didn't."]}, "run_times": {"this_property": ["r²SCAN+SOC single point with band energies (40 atoms, 18 k-points, with a search for the band edges over many further k-points): 31 s on 16 vCPUs (AMD EPYC)."]}}